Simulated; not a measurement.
{"title": "Diffusion of Al through ZrB₂, by Zr vacancies", "series": ["Al in conducting borides, oxides and phosphides, on a metal's site", "Guests in ZrB₂, on the Zr site"], "method": "Plane-wave PAW DFT in our DFT code, in a neutral periodic cell of the ideal crystal, of fixed size, at 0 K, with no zero-point energy or spin–orbit coupling. The learned potential PET-OMat-S 1.0 proposed starting structures, and gives none of the values. r²SCAN relaxed them with quicker settings: a 2×2×2 k-mesh, a smearing of 0.2 eV, coarser grids, larger cores for a host's late metals, and plane waves that fade out around 390 eV. r²SCAN's energies are single points at those structures, on a 5×5×5 mesh (interpolated from a coarser one) with that cutoff at 390 eV and a search for lower electronic and magnetic states, and are extrapolated from a smearing of 0.1 eV to none. PBEsol, RPBE and optB86b-vdW gave single points on the coarse mesh, with spin only where r²SCAN has moments and with those structures stretched to each one's own lattice, and take r²SCAN's correction for the mesh. HSE06 did likewise at r²SCAN's lattice, for r²SCAN's lowest form and highest saddle alone, though a hybrid on so coarse a mesh is unreliable in a conductor.", "search": "The potential found 22 forms and tried 117 paths between them. r²SCAN then made 22 relaxations, screened the saddles that could matter by single points, and made 10 climbing-image elastic bands, from bent starts. No saddle's vibrations were calculated. The search allows one vacancy, within 5.8 Å of the guest, and at most one host atom on a wrong site, so it leaves out clusters of vacancies. This is diffusion through the perfect lattice, while in a real film grain boundaries are often much faster.", "definitions": "The migration barrier is the highest saddle of the lowest path found on which the guest can travel without end, over the defect's lowest form. The pair has to travel as a whole, so the vacancy must also get round the guest, or leave it and come back. A binding energy is positive where the two attract. The activation energies are the highest saddle over the lone guest on its site, with and without the cost of making the vacancy, and hold at low temperature while few guests are paired. But where a vacancy costs less than the binding energy, most guests on these sites are paired in equilibrium, so the one with equilibrium vacancies counts from the pair, and equals the migration barrier. Clusters aren't allowed for. A guest that prefers another sort of site has to pay that difference too. A removed host atom goes to a reservoir at either of two limits. Each is where the host meets that pure element (hexagonal close-packed Zr; α-rhombohedral B) or, if that comes first, where the other element's vacancies cost nothing. Each method has its own limits, which are named as in r²SCAN. These are outer bounds, which ignore antisites, the host's other compounds and any that the guest would form. A relaxation volume is by how much the defect would swell the crystal at a fixed shape (which the bulk modulus also assumes), and directions are on the conventional cell's three axes.", "known_errors": "Against measurements, the main method's activation energies with equilibrium vacancies, taken at a pure element's chemical potential or midway between the two and not at these records' narrower limits, were 51% off on average (2.25 eV, and at worst 101% too high, for Mo in MoSi₂) for 10 cases in TiC, ZrC, NbC, NiAl, MoSi₂, TiSi₂, CoSi₂ and TiN, and 9 were too high. That misses our mark for the values. The other functionals erred alike. The cell's size and the search's limits explain a part. The rest, which wasn't tested, is probably that real samples are off stoichiometry, and diffuse by clusters of defects or along boundaries. So diffusion in a real film may be many decades faster. The barrier wasn't checked apart from the other terms. In tests, a final mesh 1.6 times as dense moved 9 barriers by 0.01 eV on average (0.4% of their size, and 0.03 eV at most), and 21 vacancies' formation energies by 0.03 eV on average (1.4% of their size, and 0.13 eV at most). Cells of twice the size moved 14 barriers by 0.09 eV on average (3.0% of their size, and 0.39 eV at most), and 12 vacancies' formation energies by 0.07 eV on average (2.3% of their size, and 0.29 eV at most). VASP in our DFT code's place moved 7 barriers by 0.01 eV on average (0.3% of their size, and 0.02 eV at most), and 4 vacancies' formation energies by 0.01 eV on average (0.3% of their size, and 0.02 eV at most). The search can miss a lower path or form. Of 53 routes that a test searched again, twice as hard and with other potentials, 4 ended with a saddle or a resting form over 0.1 eV lower, and 2 with one that much higher, by up to 23% of the barrier. Binding energies are less sure in proportion. The denser mesh moved 7 of them by 0.03 eV on average (9% of their size, and 0.06 eV at most), and the larger cells moved 10 by 0.04 eV (10%, and 0.14 eV at most).", "host": {"name": "ZrB₂", "structure": "AlB₂ type", "space_group": "P6/mmm (191)", "r²SCAN lattice constants, Å": [3.168, 3.168, 3.551], "r²SCAN bulk modulus, GPa": 243, "supercell": "192 sites, at least 12.67 Å from their images", "formation energy, eV per atom": {"r²SCAN": -1.07, "PBEsol": -1.08, "RPBE": -1.0, "optB86b-vdW": -1.05}, "r²SCAN mean Bader charges, e": {"Zr": 1.65, "B": -0.83}, "r²SCAN chemical potentials, in eV from the pure elements'": {"Zr-rich": {"Zr": 0.0, "B": -1.6}, "B-rich": {"Zr": -3.2, "B": 0.0}}}, "values": {"migration barrier, eV": {"r²SCAN": 4.89, "PBEsol": 5.12, "RPBE": 4.77, "optB86b-vdW": 4.91, "HSE06": 5.03}, "vacancy's formation energy, eV": {"against pure Zr": {"r²SCAN": 5.22, "PBEsol": 5.71, "RPBE": 5.01, "optB86b-vdW": 5.39}, "Zr-rich": {"r²SCAN": 5.22, "PBEsol": 5.71, "RPBE": 5.01, "optB86b-vdW": 5.39}, "B-rich": {"r²SCAN": 2.02, "PBEsol": 2.47, "RPBE": 2.02, "optB86b-vdW": 2.24}}, "activation energy with equilibrium vacancies, eV": {"Zr-rich": {"r²SCAN": 10.07, "PBEsol": 10.8, "RPBE": 9.74, "optB86b-vdW": 10.26}, "B-rich": {"r²SCAN": 6.88, "PBEsol": 7.56, "RPBE": 6.76, "optB86b-vdW": 7.11}}, "binding energy of the lowest pair, eV": {"r²SCAN": 0.04, "PBEsol": 0.03, "RPBE": 0.04, "optB86b-vdW": 0.04}, "activation energy at a fixed concentration of vacancies, eV": {"r²SCAN": 4.85, "PBEsol": 5.09, "RPBE": 4.74, "optB86b-vdW": 4.87}, "r²SCAN binding energy of a pair 5.49 Å apart, partly with the quicker settings, eV": -0.15, "the path's highest hop that moves the guest": {"in which": "the guest moves 2.68 Å", "its top over the lowest pair, eV": {"r²SCAN": 0.98, "PBEsol": 1.18, "RPBE": 1.0, "optB86b-vdW": 1.0}}, "directions": "That barrier is for travel within the (0 0 1) plane or any equivalent. A vacancy that goes further than 5.8 Å from the guest wasn't tried, and might open more directions at that barrier.", "migration barrier in all three dimensions (an upper bound), eV": {"r²SCAN": 8.29, "PBEsol": 8.48, "RPBE": 7.91, "optB86b-vdW": 8.25}, "agreement": "r²SCAN, PBEsol, RPBE and optB86b-vdW put the migration barrier from 4.77 to 5.12 eV, a spread of 7% of r²SCAN's value."}, "rates": {"about": "Each is log₁₀ of a rate in s⁻¹, as ν exp(−E/kT) with that functional's energy. ν is 5.2 THz, the frequency in a sine-shaped well of the limiting hop's r²SCAN height, length and mass. That leaves out the entropy and the number of equivalent hops, which can add two or more decades, and an error of 0.1 eV is 0.75 decades at 400 °C.", "one pair's passages over the highest saddle": {"100 °C": {"r²SCAN": -53.3, "PBEsol": -56.5, "RPBE": -51.7, "optB86b-vdW": -53.6}, "400 °C": {"r²SCAN": -23.9, "PBEsol": -25.7, "RPBE": -23.0, "optB86b-vdW": -24.1}, "800 °C": {"r²SCAN": -10.2, "PBEsol": -11.4, "RPBE": -9.7, "optB86b-vdW": -10.4}}}, "the lowest form, in r²SCAN": {"form": "The guest is on a site of Zr, 0.16 Å from its centre. Empty site: Zr (3.4 Å from the guest).", "guest's nearest atoms' distances, Å": {"B": [2.41, 2.41, 2.41, 2.41, 2.41, 2.41, 2.62, 2.62, 2.62, 2.62, 2.63, 2.63]}, "guest's Bader charge, e": 2.28, "guest's Bader volume, Å³": 4.9, "guest's moment, μB": 0.0, "relaxation volume, Å³": -8.3, "atoms around the guest (x y z from it, Å)": "B -1.55 0.90 -1.62; B 1.55 -0.90 -1.62; B -1.55 -0.90 -1.62; B 0.00 1.79 -1.62; B 1.55 0.90 -1.62; B 0.00 -1.79 -1.62; B -1.56 -0.90 1.91; B 0.00 -1.80 1.91; B 0.00 1.80 1.91; B 1.56 0.90 1.91; B -1.56 0.90 1.91; B 1.56 -0.90 1.91; Zr -3.14 0.00 0.16; Zr -1.57 2.72 0.16; Zr 1.57 -2.72 0.16; Zr 3.14 0.00 0.16; Zr -1.57 -2.72 0.16; Zr 1.57 2.72 0.16"}, "the highest saddle, in r²SCAN": {"on a hop in which": "an atom of Zr moves 3.07 Å", "that atom's nearest atoms' distances, Å": {"B": [2.18, 2.18, 2.4, 2.4, 2.68, 2.68, 2.69, 2.69], "Al": [2.69]}, "guest's nearest atoms' distances, Å": {"B": [2.29, 2.29, 2.41, 2.41, 2.42, 2.42, 2.71, 2.71, 2.72, 2.72], "Zr": [2.69, 2.82, 2.83]}, "guest's Bader charge, e": 1.91, "guest's Bader volume, Å³": 6.2, "guest's moment, μB": 0.0, "relaxation volume, Å³": -1.5, "atoms around the guest (x y z from it, Å)": "B -0.01 1.42 -1.79; B -0.01 1.42 1.80; B 1.54 0.49 -1.79; B 1.54 0.49 1.79; B -1.55 0.49 -1.79; B -1.55 0.49 1.79; Zr -0.01 -2.69 0.00; B 1.50 -1.38 -1.79; B 1.50 -1.38 1.79; B -1.51 -1.38 -1.79; B -1.52 -1.38 1.79; Zr 1.58 2.34 0.00; Zr -1.59 2.34 0.00; Zr 3.04 -0.48 0.00; Zr -3.05 -0.48 0.00; B -0.01 -2.26 -2.13; B -0.01 -2.26 2.14"}, "path": {"about": "Energies here are r²SCAN's with the quicker settings, over form A, which is the lowest with the final ones. These hops can be repeated without end, and each round advances the guest by 1.58 Å along [1 1 0] on average.", "forms": {"A": {"energy, eV": 0.0, "form": "The guest is on a site of Zr, 0.16 Å from its centre. Empty site: Zr (3.4 Å from the guest)."}, "B": {"energy, eV": 0.1, "form": "The guest is on a site of Zr, 0.24 Å from its centre. Empty site: Zr (2.9 Å from the guest)."}}, "hops": [{"from": "B", "to": "B", "in which": "an atom of Zr moves 3.07 Å", "top, eV": 4.88}, {"from": "B", "to": "B", "in which": "the guest moves 2.68 Å", "top, eV": 0.95}]}, "run_times": ["r²SCAN relaxation of the perfect supercell, in our DFT code (192 atoms): 78 s on 16 vCPUs (AMD EPYC).", "r²SCAN single points at the full cutoff, on the fine mesh with a search for lower electronic states, and on the coarse mesh, in our DFT code, 8 runs (191 to 192 atoms): 706 to 953 s each on 16 vCPUs (AMD EPYC, Intel Xeon).", "single points in PBEsol, RPBE, optB86b-vdW, in our DFT code, 4 runs (191 to 192 atoms): 174 to 1,263 s each on 8 vCPUs (AMD EPYC, Intel Xeon).", "relaxations of a reference crystal or molecule in each functional, in our DFT code, 8 runs (1 to 36 atoms): 5 to 49 s each on 8 vCPUs (AMD EPYC, Intel Xeon).", "a search for forms and paths with the learned potential PET-OMat-S 1.0, which only proposes structures (191 atoms): 2,367 s on 8 vCPUs (Intel Xeon).", "a stretch of the search for the lowest path, which is many r²SCAN relaxations and elastic bands, in our DFT code, 4 runs (191 atoms): 6 to 3,255 s each on 16 vCPUs (AMD EPYC).", "single points in HSE06, in our DFT code (191 atoms): 47 s on one H200.", "a search for single sites' forms with the learned potential PET-OMat-S 1.0, which only proposes structures, 2 runs (191 to 192 atoms): 143 to 496 s each on 4 vCPUs (AMD EPYC, Intel Xeon).", "r²SCAN relaxations of one site, in our DFT code, 2 runs (191 to 192 atoms): 77 to 105 s each on 8 vCPUs (AMD EPYC)."]}